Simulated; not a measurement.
{"formula": "Zr6Sb2N", "space_group": "C2/m", "property": "plasma frequency and Fermi velocity", "method": {"name": "r²SCAN", "program": "The DFT code and BoltzTraP2 26.3.1", "known_error": "In our tests on 28 metals, its plasma frequencies missed the measured ones by 13% in the median and were mostly too high, most of all in the magnets Fe and FeSn, at 1.7 and 2.6 times the measured."}, "notes": ["BoltzTraP2 interpolated the bands from 295 irreducible k-points. The sums over the Fermi surface are at 300 K, without spin–orbit coupling. The plasma frequency is Drude's, unscreened. All electrons are taken to have one mean free path λ, which isn't calculated. Correlations that make electrons heavier are left out."], "values": {"plasma_frequency_eV": 2.78, "rms_fermi_velocity_1e5_m_per_s": 3.4, "resistivity_times_mean_free_path_1e-16_ohm_m2": 22.5, "lowest_plasma_frequency_eV": 1.89, "highest_plasma_frequency_eV": 3.7, "resistivity_times_mean_free_path_along_best_axis_1e-16_ohm_m2": 13.1, "resistivity_times_mean_free_path_along_worst_axis_1e-16_ohm_m2": 48.2}, "structure": {"cell": {"a": 11.254, "b": 3.617, "c": 9.014, "beta": 90.9}, "sites": [["Zr", "4i", 0.0467, 0, 0.7542], ["Zr", "4i", 0.3675, 0, 0.5446], ["Zr", "4i", 0.3736, 0, 0.964], ["Sb", "4i", 0.244, 0, 0.2492], ["N", "2a", 0, 0, 0]], "relaxed_in": "r²SCAN", "starting_structure": "a calculated one, made by putting other elements into a structure from the Materials Project or the Crystallography Open Database and relaxing it with the learned potential PET-OMat"}, "ground_state": {"method": "r²SCAN", "program": "dft", "energy_above_hull_meV_per_atom": 43, "magnetic_order": "none"}, "notes_on_the_results": {"notes": ["The plasma frequency is 3.70 eV along b, 2.43 at 10° from the normal to the ab plane and 1.89 at 10° from a, with a root mean square of 2.78. On their own k-mesh, these sums have 0.52 states per eV and atom at the Fermi level.", "The resistivity times λ is 13.1 × 10⁻¹⁶ Ω m² along b, 27.4 at 17° from the normal to the ab plane and 48.2 at 17° from a, with a harmonic mean of 22.5."]}, "run_times": {"this_property": ["r²SCAN single point with band energies, 3 runs (9 atoms, 288 k-points): from 13 s (bands at 111 k-points) to 17 s (bands at 320 k-points) on 16 vCPUs (AMD EPYC), summing to 47 s.", "BoltzTraP2, band interpolation and Boltzmann transport, 2 runs (9 atoms, 6 bands): 3 s (111 irreducible k-points) and 3 s (295 irreducible k-points) on 4 vCPUs (Intel Xeon).", "Together these used 13 vCPU-minutes."]}}